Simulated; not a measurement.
{"formula": "CsNiCr2O8", "space_group": "P-1", "property": "effective masses", "method": {"name": "r²SCAN+U without spin–orbit coupling or phonons, as the bare bands' conductivity masses, averaged over each edge's carriers at 300 K", "program": "The DFT code and BoltzTraP2 26.3.1"}, "notes": ["A carrier's mass is the harmonic mean over directions.", "The distance to the next band is the least at one k-point, among the states within 0.1 eV of the edge.", "A density-of-states mass is that of one band with both spins which would hold as many carriers.", "The moments are held in their order, which a real crystal may have lost at 300 K. Another order, even of nearly the same energy, can halve or double a heavy mass.", "Values are capped at 50 mₑ. A heavier mass is only rough, and the interpolation's noise can make it far too light.", "These masses can depend strongly on the U, and with the same U two codes differed by a quarter in one of our tests. Real carriers in such a crystal may hop as small polarons, which are left out.", "Coordinates of k are in the reciprocal axes of the conventional cell.", "The remaining notes are on the crystal's structure and ground state.", "In our tests on oxides, the gap in r²SCAN with a U missed measured ones by 0.5 eV on average, and was about as often too wide as too narrow.", "r²SCAN+U can choose the wrong magnetic order, or give one to a crystal that really has none."], "caution": "Some of these results are doubtful; see the notes after them.", "values": {"electron_mass_mₑ": 9.9, "electron_masses_by_direction_mₑ": {"at 6° from a": 4.1, "at 6° from the normal to the ac plane": 18, "along c": "over 50"}, "electron_density_of_states_mass_mₑ": 9.5, "effective_density_of_conduction_states_at_300_K_per_cm3": 7.3e+20, "conduction_bottom_at": "near k = (0.12, 0.17, 0.08)", "distance_to_the_next_conduction_band_of_its_spin_eV": 1.97, "distance_to_the_conduction_bottom_of_the_other_spin_eV": 1.4, "hole_mass_mₑ": 3.7, "hole_masses_by_direction_mₑ": {"along b": 1.6, "at 21° from [10−1]": 7.8, "at 22° from [111]": 17}, "hole_density_of_states_mass_mₑ": 3.4, "effective_density_of_valence_states_at_300_K_per_cm3": 1.6e+20, "valence_top_at": "zone-boundary point k = (0, 0, 0.5)", "distance_to_the_next_valence_band_of_its_spin_eV": 0.3, "distance_to_the_valence_top_of_the_other_spin_eV": 0.3}, "structure": {"cell": {"a": 5.051, "b": 5.099, "c": 8.409, "alpha": 91.67, "beta": 90.34, "gamma": 118.95}, "sites": [["Cs", "1a", 0, 0, 0], ["Ni", "1b", 0, 0, 0.5], ["Cr", "2i", 0.3407, 0.678, 0.3061], ["O", "2i", 0.0567, 0.7397, 0.361], ["O", "2i", 0.2835, 0.3537, 0.3637], ["O", "2i", 0.3228, 0.0466, 0.6307], ["O", "2i", 0.3391, 0.6707, 0.1149]], "relaxed_in": "r²SCAN+U (U = 2.4 eV on Ni and 1 eV on Cr)", "starting_structure": "a calculated one from the Alexandria database"}, "ground_state": {"method": "r²SCAN+U", "program": "dft", "energy_above_hull_meV_per_atom": 69, "magnetic_order": "ferromagnetic", "kind_of_order_is_decided_in_this_method": false}, "notes_on_the_results": {"notes": ["Electrons, whose edge lies at a point near k = (0.12, 0.17, 0.08): 4.11 mₑ at 6° from a, 18.1 at 6° from the normal to the ac plane and 200 along c, with a harmonic mean of 9.88. Their density-of-states mass, that of one band with both spins which would hold as many carriers as all their valleys do, is 9.48 mₑ. At the edge's own wavevector, the next band of its spin lies 2.31 eV higher. Among the states within 0.1 eV of the edge, that vertical distance falls to about 1.97 eV. The other spin's edge lies about 1.40 eV higher.", "HSE06 puts the conduction bottom near k = (0.08, 0.18, −0.14), so the electrons' masses may differ from these.", "The gap of these bands, 0.68 eV, is well under HSE06's, 1.94, but HSE06 can overstate the gaps of such compounds, so either may be the nearer.", "The remaining notes are on the crystal's structure and ground state.", "The crystal's relaxation began in space group P-3 with 12 atoms in the primitive cell, and didn't keep that symmetry.", "The magnetic order is undecided, since the lowest states are too close to rank with confidence."], "on_the_method": {"known_error": "We have no test on magnets or on bands as narrow as its electrons' and holes', whose masses depend strongly on the functional and the U, and whose real carriers often hop as small polarons."}}, "run_times": {"this_property": ["r²SCAN+U single point with band energies, 6 runs (12 atoms, 224 k-points, spin-polarised): from 35 s (bands at 45 k-points) to 87 s (bands at 302 k-points) on 16 vCPUs (Intel Xeon), summing to 5.8 min.", "BoltzTraP2, band interpolation and Boltzmann transport (12 atoms, 6 bands, 469 irreducible k-points): 15 s on 4 vCPUs (AMD EPYC).", "Together these used 93 vCPU-minutes."]}}